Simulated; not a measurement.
{"material": "amorphous Al₀.₅Mg₀.₅O₁.₀₇N₀.₁₂ on 4H-SiC", "family": "amorphous insulators on GaN and silicon carbide", "design": {"channel": "4H-SiC", "host": "Al", "guest": "Mg", "share": 0.5, "nitrogen": 0.1}, "what": "one periodic stack of amorphous Al₀.₅Mg₀.₅O₁.₀₇N₀.₁₂ and 4H-SiC(0001), with two interfaces", "formula": "Al28Mg28C120H24N8O70Si120", "method": "Quenched from the melt with the learned potential PET-MAD, and partly relaxed in r²SCAN with the channel's inner planes held. The barriers use this stack's line-up, HSE06 edges for the channel, and dielectric-dependent PBE0 edges for the vibrating glass. The channel is two mirrored halves, whose backs are capped with hydrogen and face each other across a gap.", "check_against_measurements": {"summary": "Barriers for holes were compared with 18 photoemission values from three groups, mostly of simple oxides on GaN. A change of insulator within one group's values was 0.63 eV off, against 1.03 eV for predicting no change, but among the metal oxides alone it was hardly better than predicting no change. Barriers for electrons failed the same check (1.6 eV off, no better than no change), and oxynitrides, the interface's own dipole and the other properties are unchecked.", "properties": {"barrier for holes": {"bar": "missed, with an error in a change of 0.63 eV, where 0.5 was allowed and predicting no change gives 1.03", "least_change_taken_as_resolved": "0.65 eV"}}, "failed": {"barrier for electrons": "an error in a change of 1.63 eV, against a bar of 0.50 and 1.60 for predicting no change"}}, "known_limit": "Against 12 measured cases on GaN and SiC, ten of this method's conduction edges were within about 0.8 eV, as often high as low. MgO's was about 3 eV too low, and that of an oxide of Al and Ti 1.5 eV too high. So a change in the barrier for electrons between insulators was no better than predicting none.", "caveats": ["By our own rule, a cell is partly crystallised if its cations' strongest Bragg peak is over half a perfect crystal's. Glassy ones have 0.15 to 0.4 of it, and some lie between.", "The hybrid's gaps of these glasses can miss those of real films by about 2 eV either way. Silica's is 9.9 eV against a measured 8.9 (Afanas'ev and Stesmans, 2000), and MgO's barriers on GaN are 2.3 eV for holes and 0.1 for electrons, against a measured 1.2 and 2.8 (Supardan and colleagues, 2019)."], "why_null": "On GaN, this method put the conduction edge about 3 eV too low for MgO, and 1.5 eV too high for an oxide of Al and Ti, so it gives no barrier for electrons for insulators like those.", "against_photoemission": "This very pair wasn't compared. In the check's Al₂O₃ on 4H-SiC, the insulator's conduction edge over the channel's valence edge is 0.82 eV below one group's measured value, and the barrier for holes is 0.71 eV above one group's measured value. In the check's Al₂Hf₂O₇ on 4H-SiC, the insulator's conduction edge over the channel's valence edge is 0.24 eV below one group's measured value, and the barrier for holes is 1.01 eV above one group's measured value. Nitrogen moves the valence edge, and this design may miss by another amount.", "quench_ps": 13.8, "partly_crystallised": false, "strongest_bragg_peak_of_the_cations": 0.219, "barriers_ev": {"electrons": null, "holes": 2.399}, "r2scan_gap_at_one_k_point_ev": 2.302, "largest_force_left_ev_angstrom": 0.102, "structure_from_learned_potential": {"lattice_angstrom": [[9.228, 5.328, 0.0], [-9.228, 5.328, 0.0], [0.0, 0.0, 45.484]], "sites_fractional": [["Si", 0.0002, 0.5005, 0.6011], ["Si", 0.1674, 0.8364, 0.6018], ["Si", 0.0024, 0.9981, 0.6048], ["Si", 0.1733, 0.3391, 0.6017], ["Si", 0.3392, 0.673, 0.6019], ["Si", 0.3393, 0.1684, 0.6038], ["Si", 0.4979, 0.5004, 0.6027], ["Si", 0.6654, 0.8307, 0.6017], ["Si", 0.5019, 0.0007, 0.6027], ["Si", 0.6656, 0.3315, 0.6025], ["Si", 0.8337, 0.6667, 0.6025], ["Si", 0.8389, 0.1698, 0.6037], ["C", 0.1686, 0.6684, 0.589], ["C", 0.3367, 0.0028, 0.5888], ["C", 0.1702, 0.1679, 0.5908], ["C", 0.3355, 0.5045, 0.5879], ["C", 0.5023, 0.837, 0.588], ["C", 0.5008, 0.3345, 0.589], ["C", 0.6661, 0.6646, 0.5885], ["C", 0.8364, 0.0014, 0.5902], ["C", 0.6701, 0.1669, 0.5895], ["C", 0.8326, 0.4988, 0.5888], ["C", 0.9999, 0.8339, 0.5884], ["C", 0.0033, 0.3342, 0.5886], ["Si", 0.167, 0.667, 0.5471], ["Si", 0.334, 0.0008, 0.5473], ["Si", 0.1672, 0.1664, 0.5479], ["Si", 0.3337, 0.5009, 0.5468], ["Si", 0.5002, 0.8341, 0.5468], ["Si", 0.5, 0.3335, 0.5473], ["Si", 0.6664, 0.666, 0.5472], ["Si", 0.8342, 0.0004, 0.5478], ["Si", 0.6674, 0.1664, 0.5474], ["Si", 0.8328, 0.4998, 0.5471], ["Si", 0.9996, 0.8336, 0.5472], ["Si", 0.0003, 0.3331, 0.547], ["C", 0.1667, 0.5, 0.5334], ["C", 0.3333, 0.8333, 0.5334], ["C", 0.1667, 1.0, 0.5334], ["C", 0.3333, 0.3333, 0.5334], ["C", 0.5, 0.6667, 0.5334], ["C", 0.5, 0.1667, 0.5334], ["C", 0.6667, 0.5, 0.5334], ["C", 0.8333, 0.8333, 0.5334], ["C", 0.6667, 1.0, 0.5334], ["C", 0.8333, 0.3333, 0.5334], ["C", 0.0, 0.6667, 0.5334], ["C", 0.0, 0.1667, 0.5334], ["Si", 0.1667, 0.5, 0.4918], ["Si", 0.3333, 0.8333, 0.4918], ["Si", 0.1667, 1.0, 0.4918], ["Si", 0.3333, 0.3333, 0.4918], ["Si", 0.5, 0.6667, 0.4918], ["Si", 0.5, 0.1667, 0.4918], ["Si", 0.6667, 0.5, 0.4918], ["Si", 0.8333, 0.8333, 0.4918], ["Si", 0.6667, 1.0, 0.4918], ["Si", 0.8333, 0.3333, 0.4918], ["Si", 0.0, 0.6667, 0.4918], ["Si", 0.0, 0.1667, 0.4918], ["C", 0.1667, 0.6667, 0.4779], ["C", 0.3333, 0.0, 0.4779], ["C", 0.1667, 0.1667, 0.4779], ["C", 0.3333, 0.5, 0.4779], ["C", 0.5, 0.8333, 0.4779], ["C", 0.5, 0.3333, 0.4779], ["C", 0.6667, 0.6667, 0.4779], ["C", 0.8333, 0.0, 0.4779], ["C", 0.6667, 0.1667, 0.4779], ["C", 0.8333, 0.5, 0.4779], ["C", 0.0, 0.8333, 0.4779], ["C", 0.0, 0.3333, 0.4779], ["Si", 0.1667, 0.6667, 0.4364], ["Si", 0.3333, 0.0, 0.4364], ["Si", 0.1667, 0.1667, 0.4364], ["Si", 0.3333, 0.5, 0.4364], ["Si", 0.5, 0.8333, 0.4364], ["Si", 0.5, 0.3333, 0.4364], ["Si", 0.6667, 0.6667, 0.4364], ["Si", 0.8333, 0.0, 0.4364], ["Si", 0.6667, 0.1667, 0.4364], ["Si", 0.8333, 0.5, 0.4364], ["Si", 0.0, 0.8333, 0.4364], ["Si", 0.0, 0.3333, 0.4364], ["C", 1.0, 0.5, 0.4227], ["C", 0.1667, 0.8333, 0.4227], ["C", 0.0, 0.0, 0.4227], ["C", 0.1667, 0.3333, 0.4227], ["C", 0.3333, 0.6667, 0.4227], ["C", 0.3333, 0.1667, 0.4227], ["C", 0.5, 0.5, 0.4227], ["C", 0.6667, 0.8333, 0.4227], ["C", 0.5, 1.0, 0.4227], ["C", 0.6667, 0.3333, 0.4227], ["C", 0.8333, 0.6667, 0.4227], ["C", 0.8333, 0.1667, 0.4227], ["Si", 1.0, 0.5, 0.3811], ["Si", 0.1667, 0.8333, 0.3811], ["Si", 0.0, 0.0, 0.3811], ["Si", 0.1667, 0.3333, 0.3811], ["Si", 0.3333, 0.6667, 0.3811], ["Si", 0.3333, 0.1667, 0.3811], ["Si", 0.5, 0.5, 0.3811], ["Si", 0.6667, 0.8333, 0.3811], ["Si", 0.5, 1.0, 0.3811], ["Si", 0.6667, 0.3333, 0.3811], ["Si", 0.8333, 0.6667, 0.3811], ["Si", 0.8333, 0.1667, 0.3811], ["C", 0.1667, 0.6667, 0.3672], ["C", 0.3333, 0.0, 0.3672], ["C", 0.1667, 0.1667, 0.3672], ["C", 0.3333, 0.5, 0.3672], ["C", 0.5, 0.8333, 0.3672], ["C", 0.5, 0.3333, 0.3672], ["C", 0.6667, 0.6667, 0.3672], ["C", 0.8333, 0.0, 0.3672], ["C", 0.6667, 0.1667, 0.3672], ["C", 0.8333, 0.5, 0.3672], ["C", 0.0, 0.8333, 0.3672], ["C", 0.0, 0.3333, 0.3672], ["H", 0.1667, 0.6667, 0.3437], ["H", 0.3333, 0.0, 0.3437], ["H", 0.1667, 0.1667, 0.3437], ["H", 0.3333, 0.5, 0.3437], ["H", 0.5, 0.8333, 0.3437], ["H", 0.5, 0.3333, 0.3437], ["H", 0.6667, 0.6667, 0.3437], ["H", 0.8333, 0.0, 0.3437], ["H", 0.6667, 0.1667, 0.3437], ["H", 0.8333, 0.5, 0.3437], ["H", 0.0, 0.8333, 0.3437], ["H", 0.0, 0.3333, 0.3437], ["Si", 0.0005, 0.5058, 0.9993], ["Si", 0.1752, 0.8423, 0.9975], ["Si", 0.0001, 0.0043, 0.9996], ["Si", 0.1632, 0.3406, 0.9975], ["Si", 0.3358, 0.6698, 0.9974], ["Si", 0.333, 0.1712, 0.0011], ["Si", 0.4959, 0.5025, 0.9992], ["Si", 0.6681, 0.8383, 0.0014], ["Si", 0.5038, 0.0055, 0.0012], ["Si", 0.6671, 0.3401, 0.0002], ["Si", 0.8351, 0.6732, 0.0001], ["Si", 0.8366, 0.1754, 0.999], ["C", 0.1694, 0.6726, 0.012], ["C", 0.3369, 0.0058, 0.014], ["C", 0.1651, 0.1717, 0.0128], ["C", 0.3313, 0.5027, 0.0132], ["C", 0.5011, 0.837, 0.0138], ["C", 0.4998, 0.3382, 0.0139], ["C", 0.666, 0.6696, 0.0133], ["C", 0.8346, 0.0055, 0.0135], ["C", 0.6691, 0.1728, 0.0136], ["C", 0.8342, 0.5063, 0.0136], ["C", 0.0045, 0.8389, 0.0127], ["C", 0.0, 0.339, 0.0138], ["Si", 0.1673, 0.6677, 0.0543], ["Si", 0.3337, 0.0006, 0.0555], ["Si", 0.1661, 0.1679, 0.0549], ["Si", 0.3324, 0.5002, 0.0547], ["Si", 0.4997, 0.8333, 0.0554], ["Si", 0.4998, 0.3342, 0.0554], ["Si", 0.6661, 0.6668, 0.0553], ["Si", 0.8338, 0.0013, 0.0553], ["Si", 0.6674, 0.1679, 0.0553], ["Si", 0.8338, 0.5012, 0.0552], ["Si", 0.0013, 0.8343, 0.0549], ["Si", 0.0004, 0.3345, 0.055], ["C", 0.1667, 0.5, 0.0691], ["C", 0.3333, 0.8333, 0.0691], ["C", 0.1667, 1.0, 0.0691], ["C", 0.3333, 0.3333, 0.0691], ["C", 0.5, 0.6667, 0.0691], ["C", 0.5, 0.1667, 0.0691], ["C", 0.6667, 0.5, 0.0691], ["C", 0.8333, 0.8333, 0.0691], ["C", 0.6667, 1.0, 0.0691], ["C", 0.8333, 0.3333, 0.0691], ["C", 0.0, 0.6667, 0.0691], ["C", 0.0, 0.1667, 0.0691], ["Si", 0.1667, 0.5, 0.1107], ["Si", 0.3333, 0.8333, 0.1107], ["Si", 0.1667, 1.0, 0.1107], ["Si", 0.3333, 0.3333, 0.1107], ["Si", 0.5, 0.6667, 0.1107], ["Si", 0.5, 0.1667, 0.1107], ["Si", 0.6667, 0.5, 0.1107], ["Si", 0.8333, 0.8333, 0.1107], ["Si", 0.6667, 1.0, 0.1107], ["Si", 0.8333, 0.3333, 0.1107], ["Si", 0.0, 0.6667, 0.1107], ["Si", 0.0, 0.1667, 0.1107], ["C", 0.1667, 0.6667, 0.1246], ["C", 0.3333, 0.0, 0.1246], ["C", 0.1667, 0.1667, 0.1246], ["C", 0.3333, 0.5, 0.1246], ["C", 0.5, 0.8333, 0.1246], ["C", 0.5, 0.3333, 0.1246], ["C", 0.6667, 0.6667, 0.1246], ["C", 0.8333, 0.0, 0.1246], ["C", 0.6667, 0.1667, 0.1246], ["C", 0.8333, 0.5, 0.1246], ["C", 0.0, 0.8333, 0.1246], ["C", 0.0, 0.3333, 0.1246], ["Si", 0.1667, 0.6667, 0.1661], ["Si", 0.3333, 0.0, 0.1661], ["Si", 0.1667, 0.1667, 0.1661], ["Si", 0.3333, 0.5, 0.1661], ["Si", 0.5, 0.8333, 0.1661], ["Si", 0.5, 0.3333, 0.1661], ["Si", 0.6667, 0.6667, 0.1661], ["Si", 0.8333, 0.0, 0.1661], ["Si", 0.6667, 0.1667, 0.1661], ["Si", 0.8333, 0.5, 0.1661], ["Si", 0.0, 0.8333, 0.1661], ["Si", 0.0, 0.3333, 0.1661], ["C", 1.0, 0.5, 0.1798], ["C", 0.1667, 0.8333, 0.1798], ["C", 0.0, 0.0, 0.1798], ["C", 0.1667, 0.3333, 0.1798], ["C", 0.3333, 0.6667, 0.1798], ["C", 0.3333, 0.1667, 0.1798], ["C", 0.5, 0.5, 0.1798], ["C", 0.6667, 0.8333, 0.1798], ["C", 0.5, 1.0, 0.1798], ["C", 0.6667, 0.3333, 0.1798], ["C", 0.8333, 0.6667, 0.1798], ["C", 0.8333, 0.1667, 0.1798], ["Si", 1.0, 0.5, 0.2214], ["Si", 0.1667, 0.8333, 0.2214], ["Si", 0.0, 0.0, 0.2214], ["Si", 0.1667, 0.3333, 0.2214], ["Si", 0.3333, 0.6667, 0.2214], ["Si", 0.3333, 0.1667, 0.2214], ["Si", 0.5, 0.5, 0.2214], ["Si", 0.6667, 0.8333, 0.2214], ["Si", 0.5, 1.0, 0.2214], ["Si", 0.6667, 0.3333, 0.2214], ["Si", 0.8333, 0.6667, 0.2214], ["Si", 0.8333, 0.1667, 0.2214], ["C", 0.1667, 0.6667, 0.2353], ["C", 0.3333, 0.0, 0.2353], ["C", 0.1667, 0.1667, 0.2353], ["C", 0.3333, 0.5, 0.2353], ["C", 0.5, 0.8333, 0.2353], ["C", 0.5, 0.3333, 0.2353], ["C", 0.6667, 0.6667, 0.2353], ["C", 0.8333, 0.0, 0.2353], ["C", 0.6667, 0.1667, 0.2353], ["C", 0.8333, 0.5, 0.2353], ["C", 0.0, 0.8333, 0.2353], ["C", 0.0, 0.3333, 0.2353], ["H", 0.1667, 0.6667, 0.2588], ["H", 0.3333, 0.0, 0.2588], ["H", 0.1667, 0.1667, 0.2588], ["H", 0.3333, 0.5, 0.2588], ["H", 0.5, 0.8333, 0.2588], ["H", 0.5, 0.3333, 0.2588], ["H", 0.6667, 0.6667, 0.2588], ["H", 0.8333, 0.0, 0.2588], ["H", 0.6667, 0.1667, 0.2588], ["H", 0.8333, 0.5, 0.2588], ["H", 0.0, 0.8333, 0.2588], ["H", 0.0, 0.3333, 0.2588], ["O", 0.2662, 0.7595, 0.8746], ["Mg", 0.3335, 0.1764, 0.8881], ["Mg", 0.1226, 0.6786, 0.662], ["O", 0.135, 0.4719, 0.9088], ["O", 0.6552, 0.1698, 0.6864], ["O", 0.9862, 0.9969, 0.9627], ["O", 0.552, 0.9087, 0.9116], ["O", 0.8209, 0.8186, 0.9097], ["O", 0.6721, 0.475, 0.9115], ["N", 0.9728, 0.2891, 0.6948], ["O", 0.9867, 0.4998, 0.9633], ["Mg", 0.5471, 0.8698, 0.6652], ["Mg", 0.4008, 0.0788, 0.7806], ["O", 0.6202, 0.4235, 0.6894], ["Mg", 0.0702, 0.4367, 0.7748], ["O", 0.8741, 0.0451, 0.8553], ["O", 0.9869, 0.6504, 0.9066], ["Al", 0.3208, 0.5511, 0.7229], ["N", 0.4127, 0.3805, 0.8063], ["Mg", 0.2539, 0.7736, 0.7784], ["Al", 0.9182, 0.0932, 0.7768], ["O", 0.9462, 0.5568, 0.6927], ["N", 0.3193, 0.5447, 0.8462], ["Mg", 0.0185, 0.1583, 0.7205], ["O", 0.5937, 0.1265, 0.7505], ["Mg", 0.0153, 0.8388, 0.8982], ["O", 0.6763, 0.8454, 0.9635], ["Al", 0.5104, 0.6672, 0.8383], ["Al", 0.0964, 0.5962, 0.8907], ["Al", 0.3142, 0.3275, 0.7711], ["O", 0.4716, 0.8643, 0.7077], ["Mg", 0.6451, 0.6267, 0.8958], ["Mg", 0.4338, 0.3495, 0.6718], ["O", 0.8079, 0.1354, 0.8009], ["O", 0.117, 0.6087, 0.8023], ["Al", 0.5935, 0.9655, 0.7399], ["Mg", 0.7863, 0.4965, 0.6639], ["Mg", 0.5084, 0.3482, 0.938], ["O", 0.7103, 0.1746, 0.8615], ["O", 0.0968, 0.2462, 0.763], ["O", 0.1806, 0.0199, 0.9139], ["Mg", 0.2752, 0.4315, 0.887], ["O", 0.1826, 0.3628, 0.6387], ["O", 0.9959, 0.4929, 0.6376], ["O", 0.1834, 0.5348, 0.6777], ["Mg", 0.8115, 0.7642, 0.7808], ["O", 0.3572, 0.6837, 0.6384], ["N", 0.799, 0.026, 0.7444], ["Al", 0.3379, 0.5052, 0.9428], ["O", 0.3996, 0.1452, 0.6938], ["Mg", 0.7382, 0.3672, 0.8865], ["O", 0.6056, 0.7389, 0.8038], ["Al", 0.2668, 0.3593, 0.8305], ["N", 0.4234, 0.519, 0.6958], ["O", 0.2945, 0.9113, 0.8095], ["Mg", 0.6019, 0.2709, 0.7186], ["Al", 0.5648, 0.178, 0.8435], ["O", 0.3358, 0.1941, 0.7533], ["O", 0.1074, 0.0401, 0.7079], ["Mg", 0.1643, 0.1737, 0.9413], ["O", 0.2866, 0.9278, 0.7458], ["O", 0.392, 0.0707, 0.859], ["O", 0.6218, 0.3587, 0.8514], ["Mg", 0.9663, 0.6459, 0.8289], ["O", 0.8585, 0.3843, 0.7704], ["Al", 0.3409, 0.5331, 0.6592], ["O", 0.654, 0.8172, 0.6369], ["Al", 0.1519, 0.5286, 0.8325], ["N", 0.1853, 0.6027, 0.7346], ["O", 0.6519, 0.3181, 0.6387], ["O", 0.665, 0.3455, 0.9644], ["O", 0.3278, 0.3333, 0.9158], ["Mg", 0.9745, 0.7323, 0.7144], ["O", 0.8409, 0.1907, 0.963], ["Al", 0.5145, 0.8446, 0.9484], ["O", 0.8333, 0.687, 0.9637], ["O", 0.9273, 0.6994, 0.7566], ["Mg", 0.1717, 0.9912, 0.6652], ["Al", 0.5202, 0.1551, 0.6611], ["Mg", 0.8417, 0.5292, 0.9383], ["Al", 0.6299, 0.559, 0.7148], ["Al", 0.3129, 0.0247, 0.9402], ["O", 0.793, 0.7192, 0.6978], ["O", 0.506, 0.0046, 0.6396], ["O", 0.0916, 0.3485, 0.818], ["O", 0.6462, 0.6971, 0.7454], ["O", 0.7555, 0.963, 0.6832], ["O", 0.5628, 0.8353, 0.8562], ["Mg", 0.7126, 0.0083, 0.882], ["Al", 0.0334, 0.3627, 0.6566], ["O", 0.3551, 0.1662, 0.6408], ["O", 0.8306, 0.6636, 0.6383], ["O", 0.0704, 0.8515, 0.8515], ["O", 0.0087, 0.5123, 0.8555], ["O", 0.4661, 0.4881, 0.6384], ["Mg", 0.8161, 0.8276, 0.6592], ["Al", 0.2604, 0.8987, 0.8475], ["O", 0.84, 0.3255, 0.9172], ["O", 0.6574, 0.4498, 0.7436], ["O", 0.5133, 0.0006, 0.9644], ["O", 0.17, 0.842, 0.6372], ["Al", 0.2696, 0.0651, 0.724], ["Al", 0.8063, 0.5192, 0.7672], ["Al", 0.5971, 0.4655, 0.8259], ["O", 0.2026, 0.8692, 0.9621], ["O", 0.4412, 0.6186, 0.9051], ["Al", 0.2882, 0.8042, 0.7191], ["O", 0.176, 0.8282, 0.6941], ["O", 0.9217, 0.9595, 0.8001], ["O", 0.8663, 0.1973, 0.6405], ["Al", 0.7156, 0.2093, 0.7809], ["O", 0.5778, 0.1857, 0.8049], ["O", 0.4823, 0.4921, 0.963], ["Al", 0.5137, 0.6842, 0.7701], ["Mg", 0.7669, 0.8631, 0.7184], ["Mg", 0.7369, 0.9384, 0.8233], ["O", 0.465, 0.8175, 0.764], ["Mg", 0.0381, 0.0256, 0.842], ["Al", 0.8008, 0.1439, 0.6795], ["Mg", 0.8988, 0.233, 0.8413], ["O", 0.3264, 0.1675, 0.9647], ["O", 0.2078, 0.223, 0.8573], ["O", 0.3625, 0.5094, 0.7587], ["O", 0.6176, 0.6012, 0.852], ["Al", 0.9941, 0.3621, 0.9412], ["Al", 0.0456, 0.4816, 0.7068], ["Al", 0.4345, 0.7666, 0.8869], ["Mg", 0.6627, 0.1846, 0.9411], ["N", 0.1547, 0.3485, 0.9594], ["Al", 0.831, 0.8398, 0.9475], ["N", 0.361, 0.6761, 0.9603], ["O", 0.4719, 0.1522, 0.9201], ["O", 0.7711, 0.5674, 0.8043], ["O", 0.0046, 0.9859, 0.6408]]}, "structure_after_r2scan": {"lattice_angstrom": [[9.228, 5.328, 0.0], [-9.228, 5.328, 0.0], [0.0, 0.0, 45.484]], "sites_fractional": [["Si", 0.9985, 0.4964, 0.6013], ["Si", 0.1656, 0.8324, 0.6022], ["Si", 0.0003, 0.9944, 0.605], ["Si", 0.1707, 0.3349, 0.6018], ["Si", 0.3368, 0.669, 0.6023], ["Si", 0.3374, 0.1653, 0.6036], ["Si", 0.4961, 0.4973, 0.6028], ["Si", 0.6634, 0.8276, 0.602], ["Si", 0.4996, 0.9972, 0.6025], ["Si", 0.6641, 0.3281, 0.6026], ["Si", 0.8322, 0.6631, 0.6028], ["Si", 0.836, 0.1656, 0.6035], ["C", 0.167, 0.665, 0.5891], ["C", 0.3343, 0.9994, 0.5889], ["C", 0.1682, 0.1648, 0.5909], ["C", 0.3334, 0.501, 0.5881], ["C", 0.5001, 0.8334, 0.5883], ["C", 0.4998, 0.3321, 0.5891], ["C", 0.6649, 0.6621, 0.5887], ["C", 0.8344, 0.9981, 0.5903], ["C", 0.6682, 0.1638, 0.5894], ["C", 0.8315, 0.4958, 0.589], ["C", 0.9987, 0.8307, 0.5886], ["C", 0.0013, 0.3305, 0.5887], ["Si", 0.1668, 0.6664, 0.5473], ["Si", 0.3336, 0.0002, 0.5473], ["Si", 0.1669, 0.1658, 0.5479], ["Si", 0.3334, 0.5005, 0.5469], ["Si", 0.4998, 0.8335, 0.547], ["Si", 0.4999, 0.3332, 0.5474], ["Si", 0.6662, 0.6654, 0.5473], ["Si", 0.8338, 0.9997, 0.5479], ["Si", 0.6671, 0.1659, 0.5475], ["Si", 0.8325, 0.4993, 0.5473], ["Si", 0.9993, 0.833, 0.5474], ["Si", 0.0001, 0.3325, 0.5471], ["C", 0.1667, 0.5, 0.5334], ["C", 0.3333, 0.8333, 0.5334], ["C", 0.1667, 1.0, 0.5334], ["C", 0.3333, 0.3333, 0.5334], ["C", 0.5, 0.6667, 0.5334], ["C", 0.5, 0.1667, 0.5334], ["C", 0.6667, 0.5, 0.5334], ["C", 0.8333, 0.8333, 0.5334], ["C", 0.6667, 1.0, 0.5334], ["C", 0.8333, 0.3333, 0.5334], ["C", 0.0, 0.6667, 0.5334], ["C", 0.0, 0.1667, 0.5334], ["Si", 0.1667, 0.5, 0.4918], ["Si", 0.3333, 0.8333, 0.4918], ["Si", 0.1667, 1.0, 0.4918], ["Si", 0.3333, 0.3333, 0.4918], ["Si", 0.5, 0.6667, 0.4918], ["Si", 0.5, 0.1667, 0.4918], ["Si", 0.6667, 0.5, 0.4918], ["Si", 0.8333, 0.8333, 0.4918], ["Si", 0.6667, 1.0, 0.4918], ["Si", 0.8333, 0.3333, 0.4918], ["Si", 0.0, 0.6667, 0.4918], ["Si", 0.0, 0.1667, 0.4918], ["C", 0.1667, 0.6667, 0.4779], ["C", 0.3333, 0.0, 0.4779], ["C", 0.1667, 0.1667, 0.4779], ["C", 0.3333, 0.5, 0.4779], ["C", 0.5, 0.8333, 0.4779], ["C", 0.5, 0.3333, 0.4779], ["C", 0.6667, 0.6667, 0.4779], ["C", 0.8333, 0.0, 0.4779], ["C", 0.6667, 0.1667, 0.4779], ["C", 0.8333, 0.5, 0.4779], ["C", 0.0, 0.8333, 0.4779], ["C", 0.0, 0.3333, 0.4779], ["Si", 0.1667, 0.6667, 0.4364], ["Si", 0.3333, 0.0, 0.4364], ["Si", 0.1667, 0.1667, 0.4364], ["Si", 0.3333, 0.5, 0.4364], ["Si", 0.5, 0.8333, 0.4364], ["Si", 0.5, 0.3333, 0.4364], ["Si", 0.6667, 0.6667, 0.4364], ["Si", 0.8333, 0.0, 0.4364], ["Si", 0.6667, 0.1667, 0.4364], ["Si", 0.8333, 0.5, 0.4364], ["Si", 0.0, 0.8333, 0.4364], ["Si", 0.0, 0.3333, 0.4364], ["C", 1.0, 0.5, 0.4227], ["C", 0.1667, 0.8333, 0.4227], ["C", 0.0, 0.0, 0.4227], ["C", 0.1667, 0.3333, 0.4227], ["C", 0.3333, 0.6667, 0.4227], ["C", 0.3333, 0.1667, 0.4227], ["C", 0.5, 0.5, 0.4227], ["C", 0.6667, 0.8333, 0.4227], ["C", 0.5, 1.0, 0.4227], ["C", 0.6667, 0.3333, 0.4227], ["C", 0.8333, 0.6667, 0.4227], ["C", 0.8333, 0.1667, 0.4227], ["Si", 1.0, 0.5, 0.3811], ["Si", 0.1667, 0.8333, 0.3811], ["Si", 0.0, 0.0, 0.3811], ["Si", 0.1667, 0.3333, 0.3811], ["Si", 0.3333, 0.6667, 0.3811], ["Si", 0.3333, 0.1667, 0.3811], ["Si", 0.5, 0.5, 0.3811], ["Si", 0.6667, 0.8333, 0.3811], ["Si", 0.5, 1.0, 0.3811], ["Si", 0.6667, 0.3333, 0.3811], ["Si", 0.8333, 0.6667, 0.3811], ["Si", 0.8333, 0.1667, 0.3811], ["C", 0.1667, 0.6667, 0.3672], ["C", 0.3333, 0.0, 0.3672], ["C", 0.1667, 0.1667, 0.3672], ["C", 0.3333, 0.5, 0.3672], ["C", 0.5, 0.8333, 0.3672], ["C", 0.5, 0.3333, 0.3672], ["C", 0.6667, 0.6667, 0.3672], ["C", 0.8333, 0.0, 0.3672], ["C", 0.6667, 0.1667, 0.3672], ["C", 0.8333, 0.5, 0.3672], ["C", 0.0, 0.8333, 0.3672], ["C", 0.0, 0.3333, 0.3672], ["H", 0.1667, 0.6667, 0.3437], ["H", 0.3333, 0.0, 0.3437], ["H", 0.1667, 0.1667, 0.3437], ["H", 0.3333, 0.5, 0.3437], ["H", 0.5, 0.8333, 0.3437], ["H", 0.5, 0.3333, 0.3437], ["H", 0.6667, 0.6667, 0.3437], ["H", 0.8333, 0.0, 0.3437], ["H", 0.6667, 0.1667, 0.3437], ["H", 0.8333, 0.5, 0.3437], ["H", 0.0, 0.8333, 0.3437], ["H", 0.0, 0.3333, 0.3437], ["Si", 0.9984, 0.5018, 0.9994], ["Si", 0.1736, 0.8383, 0.9979], ["Si", 0.9979, 1.0, 0.9997], ["Si", 0.162, 0.3367, 0.9977], ["Si", 0.334, 0.6664, 0.998], ["Si", 0.3314, 0.167, 0.001], ["Si", 0.4945, 0.4984, 0.9993], ["Si", 0.6671, 0.835, 0.0017], ["Si", 0.5027, 0.0019, 0.0016], ["Si", 0.665, 0.3361, 0.0004], ["Si", 0.8335, 0.6692, 0.0003], ["Si", 0.8354, 0.1718, 0.9993], ["C", 0.1673, 0.6688, 0.0122], ["C", 0.3359, 0.0027, 0.0141], ["C", 0.1638, 0.1681, 0.0127], ["C", 0.3304, 0.4996, 0.0134], ["C", 0.5, 0.8339, 0.0141], ["C", 0.4979, 0.3345, 0.0139], ["C", 0.6646, 0.6663, 0.0133], ["C", 0.8334, 0.0025, 0.0136], ["C", 0.668, 0.1698, 0.0138], ["C", 0.8327, 0.5029, 0.0136], ["C", 0.0028, 0.8354, 0.0128], ["C", 0.9991, 0.3361, 0.0139], ["Si", 0.1668, 0.6669, 0.0544], ["Si", 0.3336, 0.0002, 0.0554], ["Si", 0.1657, 0.1671, 0.0548], ["Si", 0.3321, 0.4995, 0.0548], ["Si", 0.4996, 0.8328, 0.0555], ["Si", 0.4994, 0.3335, 0.0553], ["Si", 0.6658, 0.6661, 0.0552], ["Si", 0.8336, 0.0008, 0.0553], ["Si", 0.6672, 0.1674, 0.0553], ["Si", 0.8335, 0.5007, 0.0552], ["Si", 0.0011, 0.8336, 0.0548], ["Si", 0.0002, 0.334, 0.055], ["C", 0.1667, 0.5, 0.0691], ["C", 0.3333, 0.8333, 0.0691], ["C", 0.1667, 1.0, 0.0691], ["C", 0.3333, 0.3333, 0.0691], ["C", 0.5, 0.6667, 0.0691], ["C", 0.5, 0.1667, 0.0691], ["C", 0.6667, 0.5, 0.0691], ["C", 0.8333, 0.8333, 0.0691], ["C", 0.6667, 1.0, 0.0691], ["C", 0.8333, 0.3333, 0.0691], ["C", 0.0, 0.6667, 0.0691], ["C", 0.0, 0.1667, 0.0691], ["Si", 0.1667, 0.5, 0.1107], ["Si", 0.3333, 0.8333, 0.1107], ["Si", 0.1667, 1.0, 0.1107], ["Si", 0.3333, 0.3333, 0.1107], ["Si", 0.5, 0.6667, 0.1107], ["Si", 0.5, 0.1667, 0.1107], ["Si", 0.6667, 0.5, 0.1107], ["Si", 0.8333, 0.8333, 0.1107], ["Si", 0.6667, 1.0, 0.1107], ["Si", 0.8333, 0.3333, 0.1107], ["Si", 0.0, 0.6667, 0.1107], ["Si", 0.0, 0.1667, 0.1107], ["C", 0.1667, 0.6667, 0.1246], ["C", 0.3333, 0.0, 0.1246], ["C", 0.1667, 0.1667, 0.1246], ["C", 0.3333, 0.5, 0.1246], ["C", 0.5, 0.8333, 0.1246], ["C", 0.5, 0.3333, 0.1246], ["C", 0.6667, 0.6667, 0.1246], ["C", 0.8333, 0.0, 0.1246], ["C", 0.6667, 0.1667, 0.1246], ["C", 0.8333, 0.5, 0.1246], ["C", 0.0, 0.8333, 0.1246], ["C", 0.0, 0.3333, 0.1246], ["Si", 0.1667, 0.6667, 0.1661], ["Si", 0.3333, 0.0, 0.1661], ["Si", 0.1667, 0.1667, 0.1661], ["Si", 0.3333, 0.5, 0.1661], ["Si", 0.5, 0.8333, 0.1661], ["Si", 0.5, 0.3333, 0.1661], ["Si", 0.6667, 0.6667, 0.1661], ["Si", 0.8333, 0.0, 0.1661], ["Si", 0.6667, 0.1667, 0.1661], ["Si", 0.8333, 0.5, 0.1661], ["Si", 0.0, 0.8333, 0.1661], ["Si", 0.0, 0.3333, 0.1661], ["C", 1.0, 0.5, 0.1798], ["C", 0.1667, 0.8333, 0.1798], ["C", 0.0, 0.0, 0.1798], ["C", 0.1667, 0.3333, 0.1798], ["C", 0.3333, 0.6667, 0.1798], ["C", 0.3333, 0.1667, 0.1798], ["C", 0.5, 0.5, 0.1798], ["C", 0.6667, 0.8333, 0.1798], ["C", 0.5, 1.0, 0.1798], ["C", 0.6667, 0.3333, 0.1798], ["C", 0.8333, 0.6667, 0.1798], ["C", 0.8333, 0.1667, 0.1798], ["Si", 1.0, 0.5, 0.2214], ["Si", 0.1667, 0.8333, 0.2214], ["Si", 0.0, 0.0, 0.2214], ["Si", 0.1667, 0.3333, 0.2214], ["Si", 0.3333, 0.6667, 0.2214], ["Si", 0.3333, 0.1667, 0.2214], ["Si", 0.5, 0.5, 0.2214], ["Si", 0.6667, 0.8333, 0.2214], ["Si", 0.5, 1.0, 0.2214], ["Si", 0.6667, 0.3333, 0.2214], ["Si", 0.8333, 0.6667, 0.2214], ["Si", 0.8333, 0.1667, 0.2214], ["C", 0.1667, 0.6667, 0.2353], ["C", 0.3333, 0.0, 0.2353], ["C", 0.1667, 0.1667, 0.2353], ["C", 0.3333, 0.5, 0.2353], ["C", 0.5, 0.8333, 0.2353], ["C", 0.5, 0.3333, 0.2353], ["C", 0.6667, 0.6667, 0.2353], ["C", 0.8333, 0.0, 0.2353], ["C", 0.6667, 0.1667, 0.2353], ["C", 0.8333, 0.5, 0.2353], ["C", 0.0, 0.8333, 0.2353], ["C", 0.0, 0.3333, 0.2353], ["H", 0.1667, 0.6667, 0.2588], ["H", 0.3333, 0.0, 0.2588], ["H", 0.1667, 0.1667, 0.2588], ["H", 0.3333, 0.5, 0.2588], ["H", 0.5, 0.8333, 0.2588], ["H", 0.5, 0.3333, 0.2588], ["H", 0.6667, 0.6667, 0.2588], ["H", 0.8333, 0.0, 0.2588], ["H", 0.6667, 0.1667, 0.2588], ["H", 0.8333, 0.5, 0.2588], ["H", 0.0, 0.8333, 0.2588], ["H", 0.0, 0.3333, 0.2588], ["O", 0.2547, 0.7398, 0.8752], ["Mg", 0.3235, 0.1587, 0.8875], ["Mg", 0.1185, 0.6677, 0.6618], ["O", 0.1203, 0.4547, 0.9086], ["O", 0.6438, 0.1533, 0.6867], ["O", 0.9821, 0.99, 0.9627], ["O", 0.5438, 0.8922, 0.9118], ["O", 0.8114, 0.8074, 0.9098], ["O", 0.6639, 0.4623, 0.9115], ["N", 0.9642, 0.2746, 0.695], ["O", 0.9827, 0.4923, 0.9635], ["Mg", 0.5368, 0.8604, 0.6649], ["Mg", 0.384, 0.0519, 0.7809], ["O", 0.6013, 0.3969, 0.6894], ["Mg", 0.0518, 0.409, 0.7749], ["O", 0.8585, 0.0173, 0.8552], ["O", 0.9798, 0.6393, 0.9074], ["Al", 0.3037, 0.5266, 0.7229], ["N", 0.3933, 0.3507, 0.8064], ["Mg", 0.2382, 0.7459, 0.7784], ["Al", 0.9016, 0.0656, 0.7771], ["O", 0.9332, 0.5405, 0.6929], ["N", 0.301, 0.5164, 0.8463], ["Mg", 0.995, 0.1296, 0.7205], ["O", 0.5766, 0.1, 0.7508], ["Mg", 0.0069, 0.8254, 0.8985], ["O", 0.6744, 0.8405, 0.9638], ["Al", 0.4917, 0.6403, 0.8387], ["Al", 0.0818, 0.5787, 0.8906], ["Al", 0.2979, 0.3005, 0.771], ["O", 0.4592, 0.8422, 0.7078], ["Mg", 0.6352, 0.6117, 0.8958], ["Mg", 0.42, 0.3356, 0.6705], ["O", 0.7915, 0.1086, 0.801], ["O", 0.1004, 0.5806, 0.8019], ["Al", 0.5779, 0.9397, 0.7403], ["Mg", 0.7728, 0.49, 0.6647], ["Mg", 0.5003, 0.3365, 0.938], ["O", 0.6967, 0.1503, 0.862], ["O", 0.0787, 0.2193, 0.7635], ["O", 0.1729, 0.0061, 0.9142], ["Mg", 0.2628, 0.4158, 0.8878], ["O", 0.1785, 0.3556, 0.639], ["O", 0.9958, 0.4854, 0.6376], ["O", 0.1764, 0.5222, 0.6787], ["Mg", 0.7921, 0.7372, 0.7805], ["O", 0.3512, 0.6763, 0.639], ["N", 0.7808, 0.9968, 0.7452], ["Al", 0.3352, 0.5017, 0.9437], ["O", 0.3796, 0.1183, 0.6935], ["Mg", 0.7164, 0.3419, 0.8874], ["O", 0.5867, 0.7105, 0.8041], ["Al", 0.248, 0.331, 0.8308], ["N", 0.4133, 0.5026, 0.696], ["O", 0.2794, 0.8834, 0.8097], ["Mg", 0.5808, 0.2439, 0.719], ["Al", 0.5498, 0.1509, 0.844], ["O", 0.317, 0.1656, 0.753], ["O", 0.0845, 0.0084, 0.7087], ["Mg", 0.1604, 0.1662, 0.9411], ["O", 0.2708, 0.9017, 0.7464], ["O", 0.3776, 0.0445, 0.8595], ["O", 0.6001, 0.3296, 0.8522], ["Mg", 0.9533, 0.6239, 0.828], ["O", 0.8403, 0.3579, 0.7708], ["Al", 0.3347, 0.5237, 0.6594], ["O", 0.65, 0.8127, 0.6371], ["Al", 0.1339, 0.5015, 0.8326], ["N", 0.1705, 0.5802, 0.7354], ["O", 0.6497, 0.3118, 0.6387], ["O", 0.6605, 0.3384, 0.9646], ["O", 0.321, 0.3159, 0.9147], ["Mg", 0.9608, 0.7157, 0.7146], ["O", 0.8398, 0.1849, 0.9633], ["Al", 0.5119, 0.8383, 0.949], ["O", 0.8299, 0.6804, 0.9638], ["O", 0.9082, 0.6723, 0.7567], ["Mg", 0.168, 0.981, 0.6652], ["Al", 0.515, 0.1487, 0.6608], ["Mg", 0.8339, 0.5173, 0.9384], ["Al", 0.6099, 0.5337, 0.7147], ["Al", 0.3074, 0.0161, 0.9401], ["O", 0.7743, 0.694, 0.6974], ["O", 0.5013, 0.9991, 0.6393], ["O", 0.0721, 0.3212, 0.8186], ["O", 0.6288, 0.6707, 0.7454], ["O", 0.7501, 0.9522, 0.6838], ["O", 0.5476, 0.8093, 0.8567], ["Mg", 0.7025, 0.9846, 0.8824], ["Al", 0.0274, 0.352, 0.6568], ["O", 0.3526, 0.1621, 0.6406], ["O", 0.8277, 0.6579, 0.6385], ["O", 0.0567, 0.8275, 0.8515], ["O", 0.9966, 0.4976, 0.8555], ["O", 0.4632, 0.4835, 0.6385], ["Mg", 0.8116, 0.8202, 0.6592], ["Al", 0.2461, 0.874, 0.8477], ["O", 0.8319, 0.3159, 0.9176], ["O", 0.6374, 0.4233, 0.7437], ["O", 0.5144, 0.9948, 0.9649], ["O", 0.167, 0.834, 0.6376], ["Al", 0.2498, 0.0349, 0.7238], ["Al", 0.7871, 0.492, 0.7672], ["Al", 0.578, 0.4371, 0.8262], ["O", 0.2023, 0.8633, 0.9627], ["O", 0.4281, 0.6017, 0.9059], ["Al", 0.2755, 0.7805, 0.7196], ["O", 0.1648, 0.809, 0.695], ["O", 0.9037, 0.9309, 0.8003], ["O", 0.861, 0.1891, 0.6405], ["Al", 0.6987, 0.1821, 0.7811], ["O", 0.5616, 0.157, 0.8054], ["O", 0.4781, 0.484, 0.9631], ["Al", 0.4961, 0.6563, 0.7701], ["Mg", 0.7471, 0.8371, 0.7181], ["Mg", 0.7196, 0.9103, 0.8233], ["O", 0.4485, 0.7901, 0.764], ["Mg", 0.023, 0.9993, 0.8417], ["Al", 0.7923, 0.1322, 0.6792], ["Mg", 0.8811, 0.2027, 0.8409], ["O", 0.3233, 0.1604, 0.9646], ["O", 0.1902, 0.1923, 0.8568], ["O", 0.3452, 0.482, 0.7584], ["O", 0.5984, 0.5736, 0.8522], ["Al", 0.9888, 0.3539, 0.9414], ["Al", 0.0321, 0.4655, 0.707], ["Al", 0.4228, 0.7502, 0.8879], ["Mg", 0.6596, 0.1768, 0.9421], ["N", 0.1538, 0.3443, 0.9595], ["Al", 0.827, 0.8321, 0.9476], ["N", 0.3596, 0.671, 0.961], ["O", 0.4681, 0.1411, 0.9201], ["O", 0.7528, 0.5397, 0.8044], ["O", 0.0015, 0.9804, 0.641]]}, "definitions": "The barrier for holes is the channel's valence edge less the insulator's, and that for electrons is the insulator's conduction edge less the channel's. By our own rule, the glass's valence edge passes over one filled level for every 20 anions, which in oxides usually puts it 0.2 to 0.7 eV under the highest, and with nitrogen can put it further. Its conduction edge passes over up to as many empty levels that are spread over fewer than ten atoms.", "run_times": ["r²SCAN and HSE06 on the channel's crystal (8 atoms): 8 s on 16 vCPUs (Intel Xeon).", "melt, quench and vibrations of the glass with PET-MAD, 6 runs (127 atoms): 1,495 to 3,050 s each on 4 vCPUs (AMD EPYC, Intel Xeon).", "r²SCAN relaxation of the glass in the DFT code, 6 runs (127 atoms): 108 to 503 s each on 16 vCPUs (Intel Xeon).", "levels of the glass in the DFT code, once with HSE06 and twice with dielectric-dependent PBE0, 6 runs (127 atoms): 316 to 411 s each on 16 vCPUs (Intel Xeon).", "melt and quench of the insulator on the channel with PET-MAD, 10 runs (302 atoms): 860 to 1,791 s each on 16 vCPUs (AMD EPYC, Intel Xeon).", "r²SCAN relaxation of the stack in the DFT code, 10 runs (398 atoms): 168 to 480 s each on 16 vCPUs (Intel Xeon)."]}